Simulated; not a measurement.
{"formula": "Cu3CrSe4", "space_group": "I-42m", "property": "magnetic ground state among collinear orders", "method": {"name": "r²SCAN", "program": "dft", "known_error": "On metals of V to Ni other than oxides and halides in our tests, it told rightly whether a magnet has a net moment or is an antiferromagnet in 82 of 96, made strong magnets' net moments 14% too large on average, and gave moments to 13 of 22 that have no magnetic order. Its competing phases and elements may have used any of our builds. Put on one zero, their energies agreed within 0.13 meV per atom in nine of ten, but about one magnetic run in fifty ended in another state."}, "notes": ["The moments are spins alone, and a site's is that within a sphere whose radius is about 0.4 of its atom's shortest bond.", "A label such as Cu1 counts that element's sites, in the structure's order.", "The polarisation is averaged over about 0.1 eV.", "Moments that are too large can reverse the polarisation's sign, as they do in iron.", "In our tests r²SCAN made most magnetic metals' net moments too large, a few by over half. A weak moment can be several times too large, and even a large one may not be real.", "Without a U, r²SCAN can turn an insulating sulfide or selenide with moments into a metal, as r²SCAN did GaV₄S₈ in our tests, though most such metals had no gap in HSE06 either."], "caution": "Some of these results are doubtful; see the notes after them.", "values": {"magnetic_order": "ferromagnetic", "kind_of_order_is_decided_in_this_method": false, "net_moment_μB_per_formula_unit": 1.03, "magnetisation_T": 0.072, "site_moments_μB": {"Cu1": -0.21, "Cu2": -0.22, "Cr": 2.31, "Se": -0.15}, "spin_polarisation_at_fermi_level_percent": 73, "list_of_orders": [{"order": "parallel spins", "energy_meV_per_magnetic_atom": 0}, {"order": "spins opposed in none of the Cr–Cr pairs at 5.52 Å and half at 6.70 Å", "energy_meV_per_magnetic_atom": 8.2}, {"order": "spins opposed in none of the Cr–Cr pairs at 5.52 Å and all at 6.70 Å", "energy_meV_per_magnetic_atom": 18.6}, {"order": "spins opposed in half of the Cr–Cr pairs at 5.52 Å and half at 6.70 Å", "energy_meV_per_magnetic_atom": 32}, {"order": "spins opposed in all of the Cr–Cr pairs at 5.52 Å and half at 6.70 Å", "energy_meV_per_magnetic_atom": 52}]}, "structure": {"cell": {"a": 5.511, "c": 10.924}, "sites": [["Cu", "2a", 0, 0, 0], ["Cu", "4d", 0, 0.5, 0.25], ["Cr", "2b", 0, 0, 0.5], ["Se", "8i", 0.246, 0.246, 0.3762]], "relaxed_in": "r²SCAN", "starting_structure": "a calculated one from the Open Quantum Materials Database"}, "ground_state": {"method": "r²SCAN", "program": "dft", "energy_above_hull_meV_per_atom": 102}, "notes_on_the_results": {"notes": ["By their coarse meshes of k-points, the list's energies can be several meV off.", "Another structure of this formula, one built by analogy with a form of Cu₃VSe₄, in space group P-43m, lies 57 meV per atom below the crystal.", "The magnetic order is undecided, since the lowest states are too close to rank with confidence. One of them has opposed spins and no net moment, and the values are for another.", "This is the lowest state found from eight collinear starts. The list's distances and energies, per Cr, are from rougher runs with fewer k-points, on the structure relaxed from parallel spins. With the two compared states relaxed and with the full k-points, the best other state lies within 0.1 meV per Cr of it. The best other state turns over less often than the simplest orders do, as with two layers up and two down, or unevenly, as with one spin in four. Against parallel spins, the lowest of the simplest lies at +8.9 meV per Cr with the full k-points. The list leaves out the state without moments, which lies at +833.", "The minority spin has a gap of 1.70 eV, with the Fermi level within 0.05 eV of its lower edge."]}}